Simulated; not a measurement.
{"material": "amorphous La₀.₉Be₀.₁O₀.₈₈N₀.₃₈ on GaN", "family": "amorphous insulators on GaN and silicon carbide", "design": {"channel": "GaN", "host": "La", "guest": "Be", "share": 0.1, "nitrogen": 0.3}, "what": "one periodic stack of amorphous La₀.₉Be₀.₁O₀.₈₈N₀.₃₈ and GaN(0001), with two interfaces", "formula": "Be5Ga120La42H18N140O47", "method": "Quenched from the melt with the learned potential PET-MAD, and partly relaxed in r²SCAN with the channel's inner planes held. The barriers use this stack's line-up, HSE06 edges for the channel, and dielectric-dependent PBE0 edges for the vibrating glass. The channel is two mirrored halves, whose backs are capped with hydrogen and face each other across a gap.", "check_against_measurements": {"summary": "Barriers for holes were compared with 18 photoemission values from three groups, mostly of simple oxides on GaN. A change of insulator within one group's values was 0.63 eV off, against 1.03 eV for predicting no change, but among the metal oxides alone it was hardly better than predicting no change. Barriers for electrons failed the same check (1.6 eV off, no better than no change), and oxynitrides, the interface's own dipole and the other properties are unchecked.", "properties": {"barrier for holes": {"bar": "missed, with an error in a change of 0.63 eV, where 0.5 was allowed and predicting no change gives 1.03", "least_change_taken_as_resolved": "0.65 eV"}}, "failed": {"barrier for electrons": "an error in a change of 1.63 eV, against a bar of 0.50 and 1.60 for predicting no change"}}, "known_limit": "Against 12 measured cases on GaN and SiC, ten of this method's conduction edges were within about 0.8 eV, as often high as low. MgO's was about 3 eV too low, and that of an oxide of Al and Ti 1.5 eV too high. So a change in the barrier for electrons between insulators was no better than predicting none.", "caveats": ["By our own rule, a cell is partly crystallised if its cations' strongest Bragg peak is over half a perfect crystal's. Glassy ones have 0.15 to 0.4 of it, and some lie between.", "The hybrid's gaps of these glasses can miss those of real films by about 2 eV either way. Silica's is 9.9 eV against a measured 8.9 (Afanas'ev and Stesmans, 2000), and MgO's barriers on GaN are 2.3 eV for holes and 0.1 for electrons, against a measured 1.2 and 2.8 (Supardan and colleagues, 2019)."], "against_photoemission": "This very pair wasn't compared. In the check's La₂O₃ on GaN, the barrier for holes is 0.97 eV below one group's measured value. Nitrogen moves the valence edge, and this design may miss by another amount.", "quench_ps": 13.8, "partly_crystallised": false, "strongest_bragg_peak_of_the_cations": 0.209, "barriers_ev": {"electrons": 1.413, "holes": -1.405}, "r2scan_gap_at_one_k_point_ev": 0.661, "largest_force_left_ev_angstrom": 0.277, "structure_from_learned_potential": {"lattice_angstrom": [[9.567, 5.524, 0.0], [-9.567, 5.524, 0.0], [0.0, 0.0, 49.739]], "sites_fractional": [["Ga", 0.9991, 0.5024, 0.5656], ["Ga", 0.1797, 0.865, 0.5651], ["Ga", 0.0006, 0.0128, 0.5681], ["Ga", 0.1753, 0.3339, 0.5643], ["Ga", 0.3297, 0.6608, 0.5675], ["Ga", 0.3297, 0.1504, 0.5658], ["Ga", 0.5002, 0.4974, 0.5663], ["Ga", 0.6656, 0.8322, 0.5653], ["Ga", 0.499, 0.9948, 0.5545], ["Ga", 0.6656, 0.3323, 0.5624], ["Ga", 0.843, 0.6733, 0.5651], ["Ga", 0.8353, 0.1638, 0.5548], ["N", 0.1668, 0.6779, 0.5545], ["N", 0.3408, 0.0036, 0.5464], ["N", 0.1707, 0.1663, 0.5519], ["N", 0.3363, 0.502, 0.5512], ["N", 0.4969, 0.826, 0.5514], ["N", 0.4942, 0.327, 0.5526], ["N", 0.6692, 0.6656, 0.553], ["N", 0.8308, 0.9952, 0.5501], ["N", 0.6678, 0.1649, 0.5494], ["N", 0.8338, 0.5011, 0.5514], ["N", 0.0044, 0.8462, 0.5526], ["N", 0.0038, 0.335, 0.5521], ["Ga", 0.1678, 0.6696, 0.5134], ["Ga", 0.3315, 0.0004, 0.5087], ["Ga", 0.1669, 0.1659, 0.5126], ["Ga", 0.3344, 0.5005, 0.5123], ["Ga", 0.4994, 0.8288, 0.5112], ["Ga", 0.4974, 0.3323, 0.5126], ["Ga", 0.6668, 0.6653, 0.5129], ["Ga", 0.8336, 0.996, 0.5108], ["Ga", 0.6665, 0.1682, 0.5092], ["Ga", 0.8342, 0.5014, 0.512], ["Ga", 0.0007, 0.8354, 0.5128], ["Ga", 0.0039, 0.3368, 0.5111], ["N", 0.0, 0.5, 0.499], ["N", 0.1667, 0.8333, 0.499], ["N", 0.0, 0.0, 0.499], ["N", 0.1667, 0.3333, 0.499], ["N", 0.3333, 0.6667, 0.499], ["N", 0.3333, 0.1667, 0.499], ["N", 0.5, 0.5, 0.499], ["N", 0.6667, 0.8333, 0.499], ["N", 0.5, 0.0, 0.499], ["N", 0.6667, 0.3333, 0.499], ["N", 0.8333, 0.6667, 0.499], ["N", 0.8333, 0.1667, 0.499], ["Ga", 0.0, 0.5, 0.4597], ["Ga", 0.1667, 0.8333, 0.4597], ["Ga", 0.0, 0.0, 0.4597], ["Ga", 0.1667, 0.3333, 0.4597], ["Ga", 0.3333, 0.6667, 0.4597], ["Ga", 0.3333, 0.1667, 0.4597], ["Ga", 0.5, 0.5, 0.4597], ["Ga", 0.6667, 0.8333, 0.4597], ["Ga", 0.5, 0.0, 0.4597], ["Ga", 0.6667, 0.3333, 0.4597], ["Ga", 0.8333, 0.6667, 0.4597], ["Ga", 0.8333, 0.1667, 0.4597], ["N", 0.1667, 0.6667, 0.4468], ["N", 0.3333, 1.0, 0.4468], ["N", 0.1667, 0.1667, 0.4468], ["N", 0.3333, 0.5, 0.4468], ["N", 0.5, 0.8333, 0.4468], ["N", 0.5, 0.3333, 0.4468], ["N", 0.6667, 0.6667, 0.4468], ["N", 0.8333, 1.0, 0.4468], ["N", 0.6667, 0.1667, 0.4468], ["N", 0.8333, 0.5, 0.4468], ["N", 0.0, 0.8333, 0.4468], ["N", 1.0, 0.3333, 0.4468], ["Ga", 0.1667, 0.6667, 0.4075], ["Ga", 0.3333, 1.0, 0.4075], ["Ga", 0.1667, 0.1667, 0.4075], ["Ga", 0.3333, 0.5, 0.4075], ["Ga", 0.5, 0.8333, 0.4075], ["Ga", 0.5, 0.3333, 0.4075], ["Ga", 0.6667, 0.6667, 0.4075], ["Ga", 0.8333, 1.0, 0.4075], ["Ga", 0.6667, 0.1667, 0.4075], ["Ga", 0.8333, 0.5, 0.4075], ["Ga", 0.0, 0.8333, 0.4075], ["Ga", 1.0, 0.3333, 0.4075], ["N", 0.0, 0.5, 0.3946], ["N", 0.1667, 0.8333, 0.3946], ["N", 0.0, 0.0, 0.3946], ["N", 0.1667, 0.3333, 0.3946], ["N", 0.3333, 0.6667, 0.3946], ["N", 0.3333, 0.1667, 0.3946], ["N", 0.5, 0.5, 0.3946], ["N", 0.6667, 0.8333, 0.3946], ["N", 0.5, 0.0, 0.3946], ["N", 0.6667, 0.3333, 0.3946], ["N", 0.8333, 0.6667, 0.3946], ["N", 0.8333, 0.1667, 0.3946], ["Ga", 0.0, 0.5, 0.3552], ["Ga", 0.1667, 0.8333, 0.3552], ["Ga", 0.0, 0.0, 0.3552], ["Ga", 0.1667, 0.3333, 0.3552], ["Ga", 0.3333, 0.6667, 0.3552], ["Ga", 0.3333, 0.1667, 0.3552], ["Ga", 0.5, 0.5, 0.3552], ["Ga", 0.6667, 0.8333, 0.3552], ["Ga", 0.5, 0.0, 0.3552], ["Ga", 0.6667, 0.3333, 0.3552], ["Ga", 0.8333, 0.6667, 0.3552], ["Ga", 0.8333, 0.1667, 0.3552], ["N", 0.1667, 0.6667, 0.3424], ["N", 0.3333, 1.0, 0.3424], ["N", 0.1667, 0.1667, 0.3424], ["N", 0.3333, 0.5, 0.3424], ["N", 0.5, 0.8333, 0.3424], ["N", 0.5, 0.3333, 0.3424], ["N", 0.6667, 0.6667, 0.3424], ["N", 0.8333, 1.0, 0.3424], ["N", 0.6667, 0.1667, 0.3424], ["N", 0.8333, 0.5, 0.3424], ["N", 0.0, 0.8333, 0.3424], ["N", 1.0, 0.3333, 0.3424], ["H", 0.3333, 1.0, 0.3219], ["H", 0.1667, 0.1667, 0.3219], ["H", 0.3333, 0.5, 0.3219], ["H", 0.5, 0.8333, 0.3219], ["H", 0.6667, 0.6667, 0.3219], ["H", 0.6667, 0.1667, 0.3219], ["H", 0.8333, 0.5, 0.3219], ["H", 0.0, 0.8333, 0.3219], ["H", 1.0, 0.3333, 0.3219], ["Ga", 0.9901, 0.4848, 0.9987], ["Ga", 0.1659, 0.8264, 0.0074], ["Ga", 0.9948, 0.9926, 0.0001], ["Ga", 0.1744, 0.3375, 0.9982], ["Ga", 0.3359, 0.678, 0.9936], ["Ga", 0.3274, 0.1583, 0.9977], ["Ga", 0.5001, 0.5022, 0.0072], ["Ga", 0.6672, 0.8337, 0.0015], ["Ga", 0.5113, 0.0036, 0.9978], ["Ga", 0.6722, 0.3328, 0.0069], ["Ga", 0.8346, 0.6617, 0.9985], ["Ga", 0.8463, 0.1621, 0.0011], ["N", 0.162, 0.6564, 0.0118], ["N", 0.3367, 0.9973, 0.0116], ["N", 0.1661, 0.1639, 0.0116], ["N", 0.3363, 0.5088, 0.012], ["N", 0.4991, 0.8344, 0.0122], ["N", 0.4987, 0.3294, 0.011], ["N", 0.6711, 0.6655, 0.0128], ["N", 0.8339, 0.9937, 0.0152], ["N", 0.6756, 0.1673, 0.013], ["N", 0.8343, 0.5004, 0.0145], ["N", 0.9987, 0.8279, 0.0131], ["N", 0.0079, 0.3316, 0.0134], ["Ga", 0.1666, 0.6626, 0.0521], ["Ga", 0.3357, 0.0013, 0.0525], ["Ga", 0.1657, 0.1666, 0.0514], ["Ga", 0.3307, 0.5014, 0.0522], ["Ga", 0.4987, 0.8326, 0.0515], ["Ga", 0.4985, 0.3315, 0.0536], ["Ga", 0.6695, 0.669, 0.053], ["Ga", 0.8337, 0.9996, 0.0533], ["Ga", 0.6679, 0.1643, 0.053], ["Ga", 0.836, 0.5023, 0.0534], ["Ga", 0.9983, 0.8332, 0.053], ["Ga", 0.0011, 0.3331, 0.0522], ["N", 0.0, 0.5, 0.0651], ["N", 0.1667, 0.8333, 0.0651], ["N", 0.0, 0.0, 0.0651], ["N", 0.1667, 0.3333, 0.0651], ["N", 0.3333, 0.6667, 0.0651], ["N", 0.3333, 0.1667, 0.0651], ["N", 0.5, 0.5, 0.0651], ["N", 0.6667, 0.8333, 0.0651], ["N", 0.5, 0.0, 0.0651], ["N", 0.6667, 0.3333, 0.0651], ["N", 0.8333, 0.6667, 0.0651], ["N", 0.8333, 0.1667, 0.0651], ["Ga", 0.0, 0.5, 0.1044], ["Ga", 0.1667, 0.8333, 0.1044], ["Ga", 0.0, 0.0, 0.1044], ["Ga", 0.1667, 0.3333, 0.1044], ["Ga", 0.3333, 0.6667, 0.1044], ["Ga", 0.3333, 0.1667, 0.1044], ["Ga", 0.5, 0.5, 0.1044], ["Ga", 0.6667, 0.8333, 0.1044], ["Ga", 0.5, 0.0, 0.1044], ["Ga", 0.6667, 0.3333, 0.1044], ["Ga", 0.8333, 0.6667, 0.1044], ["Ga", 0.8333, 0.1667, 0.1044], ["N", 0.1667, 0.6667, 0.1173], ["N", 0.3333, 1.0, 0.1173], ["N", 0.1667, 0.1667, 0.1173], ["N", 0.3333, 0.5, 0.1173], ["N", 0.5, 0.8333, 0.1173], ["N", 0.5, 0.3333, 0.1173], ["N", 0.6667, 0.6667, 0.1173], ["N", 0.8333, 1.0, 0.1173], ["N", 0.6667, 0.1667, 0.1173], ["N", 0.8333, 0.5, 0.1173], ["N", 0.0, 0.8333, 0.1173], ["N", 1.0, 0.3333, 0.1173], ["Ga", 0.1667, 0.6667, 0.1566], ["Ga", 0.3333, 1.0, 0.1566], ["Ga", 0.1667, 0.1667, 0.1566], ["Ga", 0.3333, 0.5, 0.1566], ["Ga", 0.5, 0.8333, 0.1566], ["Ga", 0.5, 0.3333, 0.1566], ["Ga", 0.6667, 0.6667, 0.1566], ["Ga", 0.8333, 1.0, 0.1566], ["Ga", 0.6667, 0.1667, 0.1566], ["Ga", 0.8333, 0.5, 0.1566], ["Ga", 0.0, 0.8333, 0.1566], ["Ga", 1.0, 0.3333, 0.1566], ["N", 0.0, 0.5, 0.1695], ["N", 0.1667, 0.8333, 0.1695], ["N", 0.0, 0.0, 0.1695], ["N", 0.1667, 0.3333, 0.1695], ["N", 0.3333, 0.6667, 0.1695], ["N", 0.3333, 0.1667, 0.1695], ["N", 0.5, 0.5, 0.1695], ["N", 0.6667, 0.8333, 0.1695], ["N", 0.5, 0.0, 0.1695], ["N", 0.6667, 0.3333, 0.1695], ["N", 0.8333, 0.6667, 0.1695], ["N", 0.8333, 0.1667, 0.1695], ["Ga", 0.0, 0.5, 0.2089], ["Ga", 0.1667, 0.8333, 0.2089], ["Ga", 0.0, 0.0, 0.2089], ["Ga", 0.1667, 0.3333, 0.2089], ["Ga", 0.3333, 0.6667, 0.2089], ["Ga", 0.3333, 0.1667, 0.2089], ["Ga", 0.5, 0.5, 0.2089], ["Ga", 0.6667, 0.8333, 0.2089], ["Ga", 0.5, 0.0, 0.2089], ["Ga", 0.6667, 0.3333, 0.2089], ["Ga", 0.8333, 0.6667, 0.2089], ["Ga", 0.8333, 0.1667, 0.2089], ["N", 0.1667, 0.6667, 0.2217], ["N", 0.3333, 1.0, 0.2217], ["N", 0.1667, 0.1667, 0.2217], ["N", 0.3333, 0.5, 0.2217], ["N", 0.5, 0.8333, 0.2217], ["N", 0.5, 0.3333, 0.2217], ["N", 0.6667, 0.6667, 0.2217], ["N", 0.8333, 1.0, 0.2217], ["N", 0.6667, 0.1667, 0.2217], ["N", 0.8333, 0.5, 0.2217], ["N", 0.0, 0.8333, 0.2217], ["N", 1.0, 0.3333, 0.2217], ["H", 0.3333, 1.0, 0.2422], ["H", 0.1667, 0.1667, 0.2422], ["H", 0.3333, 0.5, 0.2422], ["H", 0.5, 0.8333, 0.2422], ["H", 0.6667, 0.6667, 0.2422], ["H", 0.6667, 0.1667, 0.2422], ["H", 0.8333, 0.5, 0.2422], ["H", 0.0, 0.8333, 0.2422], ["H", 1.0, 0.3333, 0.2422], ["N", 0.8136, 0.9699, 0.9192], ["La", 0.0983, 0.4928, 0.8052], ["La", 0.6782, 0.1639, 0.7474], ["O", 0.1862, 0.5899, 0.8838], ["La", 0.8937, 0.116, 0.8818], ["O", 0.664, 0.8501, 0.6018], ["La", 0.8926, 0.7784, 0.9215], ["N", 0.7883, 0.1313, 0.7071], ["O", 0.0156, 0.6011, 0.6533], ["O", 0.9852, 0.5922, 0.8298], ["N", 0.9986, 0.0077, 0.8512], ["O", 0.637, 0.565, 0.6507], ["O", 0.8653, 0.1307, 0.9654], ["Be", 0.1375, 0.4013, 0.7493], ["La", 0.76, 0.1502, 0.8154], ["O", 0.7541, 0.2603, 0.6474], ["N", 0.315, 0.6333, 0.6051], ["N", 0.3277, 0.7134, 0.9566], ["La", 0.143, 0.5096, 0.935], ["N", 0.2021, 0.3764, 0.7751], ["O", 0.4602, 0.9283, 0.9032], ["La", 0.9063, 0.3551, 0.6879], ["N", 0.1392, 0.9536, 0.9151], ["La", 0.3195, 0.9336, 0.9388], ["O", 0.5118, 0.3672, 0.7849], ["N", 0.0915, 0.4391, 0.723], ["O", 0.1263, 0.7753, 0.715], ["O", 0.3282, 0.6525, 0.8188], ["La", 0.2382, 0.4026, 0.8716], ["La", 0.0994, 0.8179, 0.8072], ["O", 0.8094, 0.2717, 0.8909], ["O", 0.8641, 0.3693, 0.7811], ["La", 0.7866, 0.8224, 0.7641], ["O", 0.5632, 0.9045, 0.7381], ["O", 0.6573, 0.5924, 0.8304], ["O", 0.6034, 0.606, 0.9188], ["O", 0.1852, 0.3411, 0.6018], ["La", 0.7547, 0.2222, 0.9401], ["O", 0.4467, 0.6926, 0.6851], ["Be", 0.9089, 0.5542, 0.95], ["O", 0.6478, 0.2838, 0.8393], ["N", 0.9831, 0.0598, 0.6042], ["Be", 0.3195, 0.479, 0.6122], ["O", 0.7251, 0.8783, 0.6671], ["La", 0.0855, 0.1521, 0.8098], ["O", 0.0228, 0.3052, 0.8358], ["O", 0.464, 0.6148, 0.8655], ["O", 0.8746, 0.6831, 0.602], ["O", 0.9842, 0.4782, 0.6026], ["La", 0.7841, 0.4783, 0.6282], ["La", 0.5581, 0.3235, 0.6904], ["La", 0.3428, 0.3031, 0.7493], ["La", 0.4299, 0.1534, 0.8118], ["La", 0.2537, 0.9731, 0.7391], ["N", 0.324, 0.9652, 0.8456], ["La", 0.7705, 0.8402, 0.8392], ["O", 0.6017, 0.29, 0.9171], ["La", 0.4766, 0.3738, 0.9377], ["N", 0.2731, 0.011, 0.5976], ["La", 0.1203, 0.1478, 0.9366], ["O", 0.2143, 0.3622, 0.9619], ["O", 0.962, 0.9571, 0.9639], ["O", 0.0505, 0.2561, 0.6606], ["La", 0.3734, 0.7837, 0.8605], ["La", 0.2121, 0.0595, 0.873], ["O", 0.4115, 0.8879, 0.6433], ["N", 0.4835, 0.129, 0.7192], ["La", 0.5051, 0.1123, 0.6251], ["La", 0.9486, 0.2597, 0.6203], ["O", 0.4572, 0.2804, 0.6428], ["La", 0.177, 0.7221, 0.6208], ["Be", 0.4877, 0.4477, 0.6358], ["La", 0.9712, 0.7311, 0.6847], ["O", 0.3224, 0.1487, 0.9609], ["O", 0.8375, 0.6318, 0.9624], ["La", 0.5898, 0.5052, 0.876], ["O", 0.0782, 0.2981, 0.9071], ["N", 0.5584, 0.0606, 0.7884], ["La", 0.9514, 0.052, 0.6966], ["O", 0.2207, 0.0583, 0.7842], ["N", 0.8374, 0.9877, 0.8005], ["La", 0.9961, 0.5895, 0.746], ["N", 0.3488, 0.3045, 0.8991], ["O", 0.3513, 0.4623, 0.6439], ["N", 0.8037, 0.4964, 0.7023], ["N", 0.1898, 0.7406, 0.774], ["La", 0.9444, 0.5241, 0.8768], ["O", 0.4768, 0.4887, 0.6032], ["O", 0.8462, 0.8245, 0.7161], ["La", 0.561, 0.9493, 0.6943], ["La", 0.6363, 0.6625, 0.6953], ["La", 0.2684, 0.4634, 0.6888], ["La", 0.8454, 0.8533, 0.6277], ["La", 0.5608, 0.7925, 0.9267], ["O", 0.0401, 0.9587, 0.6587], ["La", 0.5008, 0.732, 0.6363], ["O", 0.1619, 0.1114, 0.7242], ["O", 0.6607, 0.295, 0.5981], ["O", 0.9797, 0.603, 0.9221], ["La", 0.4392, 0.8136, 0.7778], ["La", 0.7552, 0.4898, 0.8037], ["O", 0.828, 0.6522, 0.8795], ["Be", 0.8262, 0.9758, 0.9538], ["O", 0.6741, 0.9969, 0.8542], ["O", 0.5633, 0.6877, 0.7789], ["N", 0.9294, 0.4325, 0.963], ["O", 0.5407, 0.051, 0.962], ["La", 0.193, 0.1595, 0.632], ["N", 0.4437, 0.4348, 0.7093], ["O", 0.6831, 0.8444, 0.9653], ["La", 0.4392, 0.5141, 0.8099], ["N", 0.8947, 0.6963, 0.7789], ["O", 0.3069, 0.2897, 0.8352], ["La", 0.5765, 0.148, 0.8788]]}, "structure_after_r2scan": {"lattice_angstrom": [[9.567, 5.524, 0.0], [-9.567, 5.524, 0.0], [0.0, 0.0, 49.739]], "sites_fractional": [["Ga", 0.9969, 0.5033, 0.5658], ["Ga", 0.179, 0.8688, 0.565], ["Ga", 0.9991, 0.0155, 0.5678], ["Ga", 0.172, 0.3353, 0.5646], ["Ga", 0.3278, 0.6624, 0.5674], ["Ga", 0.3296, 0.1531, 0.5657], ["Ga", 0.4968, 0.4974, 0.566], ["Ga", 0.6637, 0.8326, 0.565], ["Ga", 0.4987, 0.9966, 0.5555], ["Ga", 0.6655, 0.3345, 0.5633], ["Ga", 0.8419, 0.6741, 0.5655], ["Ga", 0.8366, 0.1628, 0.5569], ["N", 0.1646, 0.6792, 0.5542], ["N", 0.3415, 0.0058, 0.5463], ["N", 0.1703, 0.1692, 0.5516], ["N", 0.3337, 0.5027, 0.551], ["N", 0.4956, 0.8277, 0.5511], ["N", 0.4946, 0.3287, 0.5523], ["N", 0.6676, 0.6656, 0.5529], ["N", 0.8287, 0.9944, 0.5495], ["N", 0.669, 0.1662, 0.5503], ["N", 0.8325, 0.5025, 0.5513], ["N", 0.003, 0.8474, 0.5524], ["N", 0.0021, 0.3363, 0.5517], ["Ga", 0.1673, 0.6698, 0.5138], ["Ga", 0.3319, 0.0005, 0.509], ["Ga", 0.167, 0.1666, 0.5127], ["Ga", 0.3339, 0.5005, 0.5125], ["Ga", 0.4991, 0.8293, 0.5115], ["Ga", 0.4974, 0.3324, 0.5129], ["Ga", 0.6668, 0.6654, 0.5132], ["Ga", 0.8334, 0.9968, 0.511], ["Ga", 0.6672, 0.1683, 0.5102], ["Ga", 0.834, 0.5015, 0.5123], ["Ga", 0.0003, 0.8356, 0.513], ["Ga", 0.0031, 0.3364, 0.5117], ["N", 0.0, 0.5, 0.499], ["N", 0.1667, 0.8333, 0.499], ["N", 0.0, 0.0, 0.499], ["N", 0.1667, 0.3333, 0.499], ["N", 0.3333, 0.6667, 0.499], ["N", 0.3333, 0.1667, 0.499], ["N", 0.5, 0.5, 0.499], ["N", 0.6667, 0.8333, 0.499], ["N", 0.5, 0.0, 0.499], ["N", 0.6667, 0.3333, 0.499], ["N", 0.8333, 0.6667, 0.499], ["N", 0.8333, 0.1667, 0.499], ["Ga", 0.0, 0.5, 0.4597], ["Ga", 0.1667, 0.8333, 0.4597], ["Ga", 0.0, 0.0, 0.4597], ["Ga", 0.1667, 0.3333, 0.4597], ["Ga", 0.3333, 0.6667, 0.4597], ["Ga", 0.3333, 0.1667, 0.4597], ["Ga", 0.5, 0.5, 0.4597], ["Ga", 0.6667, 0.8333, 0.4597], ["Ga", 0.5, 0.0, 0.4597], ["Ga", 0.6667, 0.3333, 0.4597], ["Ga", 0.8333, 0.6667, 0.4597], ["Ga", 0.8333, 0.1667, 0.4597], ["N", 0.1667, 0.6667, 0.4468], ["N", 0.3333, 1.0, 0.4468], ["N", 0.1667, 0.1667, 0.4468], ["N", 0.3333, 0.5, 0.4468], ["N", 0.5, 0.8333, 0.4468], ["N", 0.5, 0.3333, 0.4468], ["N", 0.6667, 0.6667, 0.4468], ["N", 0.8333, 1.0, 0.4468], ["N", 0.6667, 0.1667, 0.4468], ["N", 0.8333, 0.5, 0.4468], ["N", 0.0, 0.8333, 0.4468], ["N", 1.0, 0.3333, 0.4468], ["Ga", 0.1667, 0.6667, 0.4075], ["Ga", 0.3333, 1.0, 0.4075], ["Ga", 0.1667, 0.1667, 0.4075], ["Ga", 0.3333, 0.5, 0.4075], ["Ga", 0.5, 0.8333, 0.4075], ["Ga", 0.5, 0.3333, 0.4075], ["Ga", 0.6667, 0.6667, 0.4075], ["Ga", 0.8333, 1.0, 0.4075], ["Ga", 0.6667, 0.1667, 0.4075], ["Ga", 0.8333, 0.5, 0.4075], ["Ga", 0.0, 0.8333, 0.4075], ["Ga", 1.0, 0.3333, 0.4075], ["N", 0.0, 0.5, 0.3946], ["N", 0.1667, 0.8333, 0.3946], ["N", 0.0, 0.0, 0.3946], ["N", 0.1667, 0.3333, 0.3946], ["N", 0.3333, 0.6667, 0.3946], ["N", 0.3333, 0.1667, 0.3946], ["N", 0.5, 0.5, 0.3946], ["N", 0.6667, 0.8333, 0.3946], ["N", 0.5, 0.0, 0.3946], ["N", 0.6667, 0.3333, 0.3946], ["N", 0.8333, 0.6667, 0.3946], ["N", 0.8333, 0.1667, 0.3946], ["Ga", 0.0, 0.5, 0.3552], ["Ga", 0.1667, 0.8333, 0.3552], ["Ga", 0.0, 0.0, 0.3552], ["Ga", 0.1667, 0.3333, 0.3552], ["Ga", 0.3333, 0.6667, 0.3552], ["Ga", 0.3333, 0.1667, 0.3552], ["Ga", 0.5, 0.5, 0.3552], ["Ga", 0.6667, 0.8333, 0.3552], ["Ga", 0.5, 0.0, 0.3552], ["Ga", 0.6667, 0.3333, 0.3552], ["Ga", 0.8333, 0.6667, 0.3552], ["Ga", 0.8333, 0.1667, 0.3552], ["N", 0.1667, 0.6667, 0.3424], ["N", 0.3333, 1.0, 0.3424], ["N", 0.1667, 0.1667, 0.3424], ["N", 0.3333, 0.5, 0.3424], ["N", 0.5, 0.8333, 0.3424], ["N", 0.5, 0.3333, 0.3424], ["N", 0.6667, 0.6667, 0.3424], ["N", 0.8333, 1.0, 0.3424], ["N", 0.6667, 0.1667, 0.3424], ["N", 0.8333, 0.5, 0.3424], ["N", 0.0, 0.8333, 0.3424], ["N", 1.0, 0.3333, 0.3424], ["H", 0.3333, 1.0, 0.3219], ["H", 0.1667, 0.1667, 0.3219], ["H", 0.3333, 0.5, 0.3219], ["H", 0.5, 0.8333, 0.3219], ["H", 0.6667, 0.6667, 0.3219], ["H", 0.6667, 0.1667, 0.3219], ["H", 0.8333, 0.5, 0.3219], ["H", 0.0, 0.8333, 0.3219], ["H", 1.0, 0.3333, 0.3219], ["Ga", 0.9832, 0.4855, 0.0007], ["Ga", 0.1677, 0.827, 0.0058], ["Ga", 0.9951, 0.9938, 0.9998], ["Ga", 0.1738, 0.3385, 0.998], ["Ga", 0.3334, 0.6772, 0.9935], ["Ga", 0.3303, 0.1617, 0.9979], ["Ga", 0.5032, 0.5005, 0.0062], ["Ga", 0.6662, 0.8345, 0.0017], ["Ga", 0.5119, 0.0036, 0.9985], ["Ga", 0.6984, 0.3409, 0.9988], ["Ga", 0.8354, 0.6648, 0.9997], ["Ga", 0.8432, 0.1624, 0.9999], ["N", 0.16, 0.6554, 0.012], ["N", 0.3369, 0.9982, 0.0119], ["N", 0.1664, 0.1659, 0.0117], ["N", 0.3384, 0.5077, 0.0117], ["N", 0.497, 0.8325, 0.0126], ["N", 0.5078, 0.3307, 0.0096], ["N", 0.6706, 0.6675, 0.0132], ["N", 0.8345, 0.9955, 0.015], ["N", 0.6764, 0.1675, 0.0132], ["N", 0.8348, 0.5076, 0.0166], ["N", 0.0023, 0.8316, 0.0131], ["N", 0.007, 0.3322, 0.0131], ["Ga", 0.1658, 0.6627, 0.0519], ["Ga", 0.3356, 0.0012, 0.0521], ["Ga", 0.1659, 0.167, 0.0511], ["Ga", 0.3317, 0.5015, 0.0516], ["Ga", 0.4985, 0.8328, 0.0514], ["Ga", 0.5021, 0.3313, 0.0516], ["Ga", 0.669, 0.6686, 0.0527], ["Ga", 0.8336, 0.0002, 0.0528], ["Ga", 0.6685, 0.1669, 0.0518], ["Ga", 0.8334, 0.5009, 0.0537], ["Ga", 0.9989, 0.8333, 0.0526], ["Ga", 0.0008, 0.3325, 0.0518], ["N", 0.0, 0.5, 0.0651], ["N", 0.1667, 0.8333, 0.0651], ["N", 0.0, 0.0, 0.0651], ["N", 0.1667, 0.3333, 0.0651], ["N", 0.3333, 0.6667, 0.0651], ["N", 0.3333, 0.1667, 0.0651], ["N", 0.5, 0.5, 0.0651], ["N", 0.6667, 0.8333, 0.0651], ["N", 0.5, 0.0, 0.0651], ["N", 0.6667, 0.3333, 0.0651], ["N", 0.8333, 0.6667, 0.0651], ["N", 0.8333, 0.1667, 0.0651], ["Ga", 0.0, 0.5, 0.1044], ["Ga", 0.1667, 0.8333, 0.1044], ["Ga", 0.0, 0.0, 0.1044], ["Ga", 0.1667, 0.3333, 0.1044], ["Ga", 0.3333, 0.6667, 0.1044], ["Ga", 0.3333, 0.1667, 0.1044], ["Ga", 0.5, 0.5, 0.1044], ["Ga", 0.6667, 0.8333, 0.1044], ["Ga", 0.5, 0.0, 0.1044], ["Ga", 0.6667, 0.3333, 0.1044], ["Ga", 0.8333, 0.6667, 0.1044], ["Ga", 0.8333, 0.1667, 0.1044], ["N", 0.1667, 0.6667, 0.1173], ["N", 0.3333, 1.0, 0.1173], ["N", 0.1667, 0.1667, 0.1173], ["N", 0.3333, 0.5, 0.1173], ["N", 0.5, 0.8333, 0.1173], ["N", 0.5, 0.3333, 0.1173], ["N", 0.6667, 0.6667, 0.1173], ["N", 0.8333, 1.0, 0.1173], ["N", 0.6667, 0.1667, 0.1173], ["N", 0.8333, 0.5, 0.1173], ["N", 0.0, 0.8333, 0.1173], ["N", 1.0, 0.3333, 0.1173], ["Ga", 0.1667, 0.6667, 0.1566], ["Ga", 0.3333, 1.0, 0.1566], ["Ga", 0.1667, 0.1667, 0.1566], ["Ga", 0.3333, 0.5, 0.1566], ["Ga", 0.5, 0.8333, 0.1566], ["Ga", 0.5, 0.3333, 0.1566], ["Ga", 0.6667, 0.6667, 0.1566], ["Ga", 0.8333, 1.0, 0.1566], ["Ga", 0.6667, 0.1667, 0.1566], ["Ga", 0.8333, 0.5, 0.1566], ["Ga", 0.0, 0.8333, 0.1566], ["Ga", 1.0, 0.3333, 0.1566], ["N", 0.0, 0.5, 0.1695], ["N", 0.1667, 0.8333, 0.1695], ["N", 0.0, 0.0, 0.1695], ["N", 0.1667, 0.3333, 0.1695], ["N", 0.3333, 0.6667, 0.1695], ["N", 0.3333, 0.1667, 0.1695], ["N", 0.5, 0.5, 0.1695], ["N", 0.6667, 0.8333, 0.1695], ["N", 0.5, 0.0, 0.1695], ["N", 0.6667, 0.3333, 0.1695], ["N", 0.8333, 0.6667, 0.1695], ["N", 0.8333, 0.1667, 0.1695], ["Ga", 0.0, 0.5, 0.2089], ["Ga", 0.1667, 0.8333, 0.2089], ["Ga", 0.0, 0.0, 0.2089], ["Ga", 0.1667, 0.3333, 0.2089], ["Ga", 0.3333, 0.6667, 0.2089], ["Ga", 0.3333, 0.1667, 0.2089], ["Ga", 0.5, 0.5, 0.2089], ["Ga", 0.6667, 0.8333, 0.2089], ["Ga", 0.5, 0.0, 0.2089], ["Ga", 0.6667, 0.3333, 0.2089], ["Ga", 0.8333, 0.6667, 0.2089], ["Ga", 0.8333, 0.1667, 0.2089], ["N", 0.1667, 0.6667, 0.2217], ["N", 0.3333, 1.0, 0.2217], ["N", 0.1667, 0.1667, 0.2217], ["N", 0.3333, 0.5, 0.2217], ["N", 0.5, 0.8333, 0.2217], ["N", 0.5, 0.3333, 0.2217], ["N", 0.6667, 0.6667, 0.2217], ["N", 0.8333, 1.0, 0.2217], ["N", 0.6667, 0.1667, 0.2217], ["N", 0.8333, 0.5, 0.2217], ["N", 0.0, 0.8333, 0.2217], ["N", 1.0, 0.3333, 0.2217], ["H", 0.3333, 1.0, 0.2422], ["H", 0.1667, 0.1667, 0.2422], ["H", 0.3333, 0.5, 0.2422], ["H", 0.5, 0.8333, 0.2422], ["H", 0.6667, 0.6667, 0.2422], ["H", 0.6667, 0.1667, 0.2422], ["H", 0.8333, 0.5, 0.2422], ["H", 0.0, 0.8333, 0.2422], ["H", 1.0, 0.3333, 0.2422], ["N", 0.8042, 0.9638, 0.9192], ["La", 0.081, 0.5103, 0.8044], ["La", 0.686, 0.1718, 0.749], ["O", 0.1685, 0.586, 0.8863], ["La", 0.8664, 0.0986, 0.8797], ["O", 0.6604, 0.8542, 0.601], ["La", 0.8826, 0.7678, 0.922], ["N", 0.7946, 0.1355, 0.7083], ["O", 0.017, 0.6061, 0.6529], ["O", 0.9678, 0.6042, 0.83], ["N", 0.9762, 0.0067, 0.8458], ["O", 0.633, 0.5814, 0.6467], ["O", 0.8632, 0.1289, 0.9645], ["Be", 0.1351, 0.4319, 0.7488], ["La", 0.7418, 0.1703, 0.8159], ["O", 0.7433, 0.2579, 0.6479], ["N", 0.3113, 0.6361, 0.6045], ["N", 0.3087, 0.7095, 0.9572], ["La", 0.1328, 0.5096, 0.9333], ["N", 0.2015, 0.4081, 0.7745], ["O", 0.4571, 0.9195, 0.9023], ["La", 0.8966, 0.3619, 0.6893], ["N", 0.1246, 0.9477, 0.9144], ["La", 0.3258, 0.957, 0.9366], ["O", 0.4945, 0.3866, 0.7856], ["N", 0.0854, 0.4611, 0.7222], ["O", 0.1288, 0.7948, 0.7153], ["O", 0.3094, 0.669, 0.8189], ["La", 0.2144, 0.3992, 0.8709], ["La", 0.0717, 0.8325, 0.8067], ["O", 0.78, 0.2545, 0.8892], ["O", 0.8505, 0.3932, 0.7796], ["La", 0.765, 0.8559, 0.7597], ["O", 0.5744, 0.8991, 0.7406], ["O", 0.6407, 0.6007, 0.8319], ["O", 0.586, 0.601, 0.9193], ["O", 0.1795, 0.3462, 0.6017], ["La", 0.7375, 0.2022, 0.9374], ["O", 0.4512, 0.7058, 0.6842], ["Be", 0.8726, 0.5271, 0.9525], ["O", 0.6327, 0.303, 0.8395], ["N", 0.9734, 0.0703, 0.6024], ["Be", 0.3146, 0.4847, 0.6119], ["O", 0.729, 0.889, 0.6643], ["La", 0.0684, 0.1679, 0.8076], ["O", 0.0041, 0.3218, 0.8363], ["O", 0.4352, 0.6119, 0.8651], ["O", 0.8762, 0.6869, 0.602], ["O", 0.9784, 0.48, 0.6023], ["La", 0.7796, 0.4846, 0.6308], ["La", 0.5395, 0.3202, 0.6914], ["La", 0.3292, 0.3205, 0.7498], ["La", 0.4123, 0.1691, 0.8115], ["La", 0.2594, 0.9926, 0.7393], ["N", 0.327, 0.9919, 0.8491], ["La", 0.741, 0.8495, 0.8288], ["O", 0.5413, 0.2203, 0.921], ["La", 0.4577, 0.3619, 0.936], ["N", 0.2711, 0.0175, 0.5969], ["La", 0.1002, 0.1431, 0.936], ["O", 0.1993, 0.3617, 0.9614], ["O", 0.9532, 0.9524, 0.9641], ["O", 0.0472, 0.2638, 0.6606], ["La", 0.3519, 0.7823, 0.8611], ["La", 0.186, 0.0598, 0.872], ["O", 0.4021, 0.8918, 0.6418], ["N", 0.4937, 0.1267, 0.7184], ["La", 0.5042, 0.1193, 0.6268], ["La", 0.9417, 0.266, 0.6216], ["O", 0.4543, 0.29, 0.6428], ["La", 0.1727, 0.7251, 0.6201], ["Be", 0.4835, 0.4565, 0.6345], ["La", 0.984, 0.7508, 0.6833], ["O", 0.307, 0.1451, 0.9615], ["O", 0.835, 0.6343, 0.9635], ["La", 0.5731, 0.5099, 0.8747], ["O", 0.0509, 0.2868, 0.9064], ["N", 0.5367, 0.0758, 0.7873], ["La", 0.9574, 0.0646, 0.6952], ["O", 0.2089, 0.0765, 0.7835], ["N", 0.8281, 0.0317, 0.7938], ["La", 0.9815, 0.6172, 0.7466], ["N", 0.3319, 0.3024, 0.8986], ["O", 0.3475, 0.4698, 0.6435], ["N", 0.7843, 0.5072, 0.6959], ["N", 0.166, 0.7494, 0.7747], ["La", 0.9205, 0.5007, 0.875], ["O", 0.4631, 0.4813, 0.6021], ["O", 0.8505, 0.8324, 0.7138], ["La", 0.5677, 0.9577, 0.696], ["La", 0.6427, 0.6641, 0.6929], ["La", 0.2684, 0.4828, 0.689], ["La", 0.846, 0.8616, 0.6271], ["La", 0.5498, 0.7885, 0.927], ["O", 0.0459, 0.9704, 0.6565], ["La", 0.4989, 0.7416, 0.6362], ["O", 0.1685, 0.1258, 0.7221], ["O", 0.6593, 0.3014, 0.5988], ["O", 0.9443, 0.5485, 0.9252], ["La", 0.4238, 0.8296, 0.7788], ["La", 0.7366, 0.5066, 0.8027], ["O", 0.8085, 0.6193, 0.8838], ["Be", 0.8179, 0.9694, 0.9538], ["O", 0.6552, 0.994, 0.8501], ["O", 0.5748, 0.7371, 0.7892], ["N", 0.8503, 0.3936, 0.9703], ["O", 0.538, 0.0385, 0.9627], ["La", 0.1955, 0.174, 0.6311], ["N", 0.4396, 0.4497, 0.7098], ["O", 0.6753, 0.8421, 0.9657], ["La", 0.4192, 0.5283, 0.8109], ["N", 0.8741, 0.7246, 0.7798], ["O", 0.2883, 0.3001, 0.8349], ["La", 0.5444, 0.1397, 0.8769]]}, "definitions": "The barrier for holes is the channel's valence edge less the insulator's, and that for electrons is the insulator's conduction edge less the channel's. By our own rule, the glass's valence edge passes over one filled level for every 20 anions, which in oxides usually puts it 0.2 to 0.7 eV under the highest, and with nitrogen can put it further. Its conduction edge passes over up to as many empty levels that are spread over fewer than ten atoms.", "run_times": ["r²SCAN and HSE06 on the channel's crystal (4 atoms): 11 s on 16 vCPUs (Intel Xeon).", "melt, quench and vibrations of the glass with PET-MAD, 6 runs (95 atoms): 793 to 861 s each on 4 vCPUs (Intel Xeon).", "r²SCAN relaxation of the glass in the DFT code, 6 runs (95 atoms): 405 to 905 s each on 16 vCPUs (Intel Xeon).", "levels of the glass in the DFT code, once with HSE06 and twice with dielectric-dependent PBE0, 6 runs (95 atoms): 478 to 584 s each on 16 vCPUs (Intel Xeon).", "melt and quench of the insulator on the channel with PET-MAD, 10 runs (282 atoms): 1,206 to 2,234 s each on 16 vCPUs (AMD EPYC).", "r²SCAN relaxation of the stack in the DFT code, 10 runs (372 atoms): 878 to 3,690 s each on 16 vCPUs (Intel Xeon)."]}